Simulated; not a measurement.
{"formula": "AlPSe", "space_group": "C2/m", "property": "relaxed structure and formation energy", "method": {"name": "r²SCAN+rVV10", "program": "dft", "known_error": "On layered crystals in our tests, it missed measured formation enthalpies by 0.08 eV per atom and volumes by 1.9% on average. Its competing phases and elements may have used any of our builds. Put on one zero, their energies agreed within 0.13 meV per atom in nine of ten, but about one magnetic run in fifty ended in another state."}, "notes": ["The hull is built from a list of measured and predicted phases of these elements, in the same method. Most of those were relaxed by a learned potential and then loosely by DFT, which in a few left the potential's cell as it was.", "The formation energy is relative to fcc Al, black P (measured enthalpies usually start from red P or else from white P, which lies higher) and trigonal Se.", "Our list of phases has no other structure of this formula, so none was compared."], "caution": "Some of these results are doubtful; see the notes after them.", "values": {"formation_energy_eV_per_atom": -0.584, "energy_above_hull_meV_per_atom": 131, "cohesive_energy_eV_per_atom": 3.92, "band_gap_eV": 0.81, "gap_is_direct": false, "least_direct_gap_eV": 0.9, "density_g_per_cm3": 3.19, "volume_Å3_per_atom": 23.72, "magnetic_order": "none", "dimensions_of_bonding": 2, "is_polar": false, "nearest_neighbours_Å": {"Al–P": 2.33, "Al–Se": 2.41}, "neighbours": {"Al": "1 P at 2.33 Å and 3 Se (2 at 2.41 and 1 at 2.46 Å) [AlPSe₃ tetrahedron, angles 97 to 119°]", "P": "1 Al at 2.33 Å and 2 P at 2.34 Å", "Se": "3 Al (2 at 2.41 and 1 at 2.46 Å)"}, "shortest_distances_of_other_pairs_Å": {"Al–Al": 3.11}, "lowest_mixture_of_other_formulas": [{"formula": "Al2Se3", "space_group": "Pnma", "share_of_atoms": 0.556, "formation_energy_eV_per_atom": -0.996, "structure_is_by_analogy": true}, {"formula": "AlP", "space_group": "F-43m", "share_of_atoms": 0.222, "formation_energy_eV_per_atom": -0.729, "structure_is_from": "the Materials Project"}, {"formula": "P", "share_of_atoms": 0.222}], "energy_above_that_mixture_meV_per_atom": 131}, "structure": {"cell": {"a": 12.816, "b": 3.6, "c": 6.91, "beta": 116.73}, "sites": [["Al", "4i", 0.1963, 0, 0.1158], ["P", "4i", 0.1844, 0, 0.442], ["Se", "4i", 0.3935, 0, 0.1376]], "relaxed_in": "r²SCAN+rVV10", "before_relaxation": {"source": "a calculated one from the Alexandria database", "space_group": "C2/m", "cell": {"a": 14.535, "b": 3.609, "c": 7.049, "beta": 114.23}, "sites": [["Al", "4i", 0.2057, 0, 0.1231], ["P", "4i", 0.1934, 0, 0.4445], ["Se", "4i", 0.3759, 0, 0.12]]}}, "notes_on_the_results": {"notes": ["DFT reaches this structure both by itself and after a learned potential has taken the relaxation's first steps. No distortion of lower symmetry was looked for, except any that an order of spins or orbitals brings, so the crystal may be unstable against one.", "Through its 1 P and 3 Se, Al shares edges with 2 Al, and corners with 2 Al (Al–Se–Al 97°).", "The strongest bonds, judged by their lengths, form layers, and the shortest contact between those is P–Se at 3.81 Å.", "The Al₂Se₃ in the mixture lies 5 meV per atom below a measured form, which is in space group Cc (COD 2310488).", "No moments survive from a start with parallel spins.", "The band gap is indirect, from a point near k = (0.31, 0, −0.04) to a point near k = (0.55, 0, 0.05). At their nearest, the two edges' k-points lie 0.20 Å⁻¹ apart. The least direct gap lies at a point near k = (0.5, 0, −0.03). Here k is in the reciprocal axes of the conventional cell.", "At its size, the gap in r²SCAN+rVV10 is typically 20 to 40% too narrow, by our tests, and can be under half the real one."]}, "run_times": {"relaxation_and_ground_state": ["The learned potential PET-MAD, first guess at the structure, which DFT may not use (6 atoms): 11 s on 4 vCPUs (Intel Xeon).", "r²SCAN+rVV10 single point, 2 runs (6 atoms, spin-polarised): 9 s (64 k-points) and 10 s (60 k-points) on 4 vCPUs (AMD EPYC).", "r²SCAN+rVV10 relaxation, 2 runs (6 atoms): 7 s (288 k-points, 4 steps) and 9 s (135 k-points, 10 steps) on 16 vCPUs (AMD EPYC).", "r²SCAN+rVV10 relaxation, 3 runs (6 atoms): from 9 s (64 k-points, 5 steps) to 13 s (48 k-points, 8 steps) on 4 vCPUs (AMD EPYC), summing to 33 s.", "r²SCAN+rVV10 single point with band energies (6 atoms, 200 k-points, bands at 240 k-points): 6 s on 16 vCPUs (AMD EPYC).", "r²SCAN+rVV10 single point with band energies, 2 runs (6 atoms, 200 k-points): 8 s (bands at 22 k-points) and 9 s (bands at 38 k-points) on 4 vCPUs (AMD EPYC).", "Together these used 11 vCPU-minutes."]}}